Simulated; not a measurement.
{"series": "Knocking Al, kicked with one shared ligand, off bare Al(111), along the normal, after a modification (4 in the cell, or 4.8 per nm²)", "what_changes": "the modifier, and with it the site", "about": "These values are gathered from the members' own records, and the series may have further members that aren't given here. A pair of members is compared in the methods that have both. The methods disagree on it if two put it in opposite orders, each by more than any stated margin, and it's otherwise too close to tell if one is within that margin. Signs are counted likewise. A percentage is null where the mean size is within the margin. Agreement between methods doesn't show that they're right.", "quantities": [{"quantity": "the least kick that takes it off, in eV", "methods_and_checks": ["Molecular dynamics in r²SCAN in VASP, on few k-points, with each threshold found to within 3%. Where surfaces are compared, each has one site, chosen for its few bonds to the host, and beside a foreign atom if any is. It needn't be the easiest site. A group's atoms all get the same velocity, and the threshold for a recoil of just one of them could be quite different. A sample was searched again in other functionals. Three thresholds in r²SCAN were checked against electron-beam damage. A threshold's largest part is the energy to free an atom, which was checked by 24 elements' cohesive energies, without zero-point or spin–orbit terms. In r²SCAN those are a mean of 0.36 eV (6%) off, and the differences between elements 0.51 eV (25%), of which 94% have the right sign. The three thresholds meet the marks that were set beforehand, but those differences miss theirs, of 20%, so a comparison between elemental solids is rough."], "members": [{"member": "added Br: AlBr from atom 49, with 8 bonds to Al", "r²SCAN": 3.2}, {"member": "added Cl: AlCl from atom 56, with 10 bonds to Al", "note": "Al₂Cl₄ leaves. A weaker kick tears the group apart, so this doesn't show how strongly its leading atom is held. Its own record lists doubts.", "r²SCAN": 4.93}, {"member": "added F: AlF from atom 52, with 9 bonds to Al", "note": "It probably has to squeeze past another atom.", "r²SCAN": 5.34}]}, {"quantity": "the frozen removal energy, in eV", "methods_and_checks": ["In VASP, on few k-points. The energy to take the kicked atoms far away with every atom frozen, theirs and the slab's, as single points on the r²SCAN structure. The slab and the free atoms are each neutral, and each the lowest that a few starting spins led to. The other methods start from r²SCAN's electronic states, and only rVV10 has long-range dispersion. Nothing relaxes, so it's more than a desorption energy. It can't be measured."], "members": [{"member": "added Br: AlBr from atom 49, with 8 bonds to Al", "r²SCAN": 2.84, "r²SCAN+rVV10": 3.17, "PBEsol": 2.98, "RPBE": 1.95}, {"member": "added Cl: AlCl from atom 56, with 10 bonds to Al", "note": "Its own record lists doubts.", "r²SCAN": 5.09, "r²SCAN+rVV10": 5.35, "PBEsol": 5.12, "RPBE": 4.08}, {"member": "added F: AlF from atom 52, with 9 bonds to Al", "r²SCAN": 5.1, "r²SCAN+rVV10": 5.3, "PBEsol": 5.0, "RPBE": 4.03}], "agreement": {"margin": 0.1, "all methods": {"on_each_member's_sign": {"agree": 3, "disagree": 0}, "on_each_pair's_order": {"agree": 2, "disagree": 0, "too_close_to_tell": 1}}, "r²SCAN+rVV10 against r²SCAN": {"on_each_member's_sign": {"agree": 3, "disagree": 0}, "on_each_pair's_order": {"agree": 2, "disagree": 0, "too_close_to_tell": 1}, "mean_difference": 0.263, "mean_absolute_difference_as_percent_of_the_mean_size": 6.1, "mean_absolute_difference_in_changes_between_members_as_percent_of_their_mean_size": 5.8}, "PBEsol against r²SCAN": {"on_each_member's_sign": {"agree": 3, "disagree": 0}, "on_each_pair's_order": {"agree": 2, "disagree": 0, "too_close_to_tell": 1}, "mean_difference": 0.0233, "mean_absolute_difference_as_percent_of_the_mean_size": 2.1, "mean_absolute_difference_in_changes_between_members_as_percent_of_their_mean_size": 10.6}, "RPBE against r²SCAN": {"on_each_member's_sign": {"agree": 3, "disagree": 0}, "on_each_pair's_order": {"agree": 2, "disagree": 0, "too_close_to_tell": 1}, "mean_difference": -0.99, "mean_absolute_difference_as_percent_of_the_mean_size": 22.8, "mean_absolute_difference_in_changes_between_members_as_percent_of_their_mean_size": 8.0}}}]}